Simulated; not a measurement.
{"formula": "SnBr2", "space_group": "Pnma", "property": "dielectric response", "method": {"name": "r²SCAN perturbation theory for the field, and r²SCAN+rVV10 finite displacements for the vibrations, at 0 K", "program": "dft", "known_error": "In our tests against measurements, in r²SCAN, electronic permittivities of main-group and closed-shell compounds were typically 4% too high (65 crystals), and static ones from 20 to 40 were 16% off (20, mostly measured at room temperature)."}, "notes": ["The indices and the reflectance, at normal incidence, hold well below the gap and above the vibrations, and the polarisability is by Clausius and Mossotti's relation. A single permittivity is a mean over directions, and the single index and the reflectance follow from the mean electronic permittivity. The principal indices are listed lowest first, and the birefringence is their spread.", "Tensors have x along a and y in the plane of a and b, and a Born tensor is that of the atom at its site's listed position, with a row for each direction of the field. An element's sites are numbered in the structure's order.", "The listed frequencies are harmonic, at Γ and transverse, with each degenerate set given once. Stability away from Γ wasn't calculated.", "The values leave out spin–orbit coupling.", "The remaining notes are on the crystal's structure and ground state.", "The gap of a halide in r²SCAN+rVV10 is typically 25 to 35% too narrow, by our tests."], "structure": {"cell": {"a": 8.574, "b": 4.181, "c": 10.433}, "sites": [["Sn", "4c", 0.1246, 0.25, 0.1684], ["Br", "4c", 0.0118, 0.25, 0.6799], ["Br", "4c", 0.3334, 0.25, 0.4483]], "relaxed_in": "r²SCAN+rVV10", "starting_structure": "a calculated one from the Materials Project"}, "values": {"static_permittivity": 31.4, "electronic_permittivity": 5.42, "ionic_permittivity": 26.0, "refractive_index": 2.33, "principal_refractive_indices": [2.215, 2.328, 2.434], "birefringence": 0.219, "reflectance_below_the_gap": 0.159, "electronic_polarisability_Å3_per_formula_unit": 13.3, "static_permittivity_tensor": [[10.5, 0, 0], [0, 59.9, 0], [0, 0, 23.7]], "electronic_permittivity_tensor": [[4.91, 0, 0], [0, 5.93, 0], [0, 0, 5.42]], "born_charges_e": [{"site": "Sn", "mean": 3.47, "tensor": [[2.72, 0, 0.36], [0, 4.22, 0], [0.84, 0, 3.48]]}, {"site": "Br1", "mean": -1.72, "tensor": [[-1.21, 0, 0.54], [0, -2.77, 0], [0.65, 0, -1.18]]}, {"site": "Br2", "mean": -1.75, "tensor": [[-1.5, 0, -0.01], [0, -1.45, 0], [0.48, 0, -2.29]]}], "infrared_active_frequencies_cm-1": [43, 47, 50, 67, 79, 99, 106, 109, 117, 143, 158, 179], "permittivity_that_each_adds": [0.68, 4.01, 17.6, 0.06, 0.48, 0.39, 0.86, 0.12, 1.18, 0.16, 0.45, 0.0], "other_optical_frequencies_cm-1": [26, 28, 34, 39, 48, 58, 60, 62, 78, 84, 87, 92, 97, 98, 98, 104, 112, 135, 145, 155, 165], "highest_polar_longitudinal_frequency_cm-1": 185}, "ground_state": {"method": "r²SCAN+rVV10", "program": "dft", "energy_above_hull_meV_per_atom": 0, "magnetic_order": "none"}, "notes_on_the_results": {"notes": ["Of the 26.0 that the ions add to the mean permittivity, 17.6 comes from the vibration at 50 cm⁻¹ (kinetic energy 57% Sn and 43% Br) and 4.01 from that at 47 cm⁻¹ (59% Sn and 41% Br). The lowest vibration that adds 0.1 or more is at 43 cm⁻¹ (51% Br and 49% Sn), and adds 0.68. The polar vibrations' mean frequency, weighted by what each adds and taken over inverse squares, is 52 cm⁻¹.", "The lowest optical vibration's kinetic energy is 74% Sn and 26% Br, and the highest one's 59% Br and 41% Sn.", "The structure's symmetry forbids piezoelectricity."]}, "run_times": {"this_property": ["r²SCAN+rVV10 finite-difference Γ-point phonons with their ground state (12 atoms, 40 k-points): 40 s on 16 vCPUs (AMD EPYC).", "r²SCAN DFPT permittivity and Born charges with their ground state (12 atoms, 40 k-points, further k-points of its own for the field's response): 18 s on 16 vCPUs (AMD EPYC).", "Together these used 15 vCPU-minutes."]}}